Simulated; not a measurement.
{"formula": "CeAsP4", "space_group": "P2_1/m", "property": "refractive index and optical absorption", "method": {"name": "r²SCAN by independent particles, moved to HSE06's gap, without excitons, local fields, phonons or spin–orbit coupling", "program": "dft"}, "notes": ["Coordinates of k are in the reciprocal axes of the conventional cell.", "The remaining notes are on the crystal's structure and ground state.", "r²SCAN leaves the 4f electron of trivalent Ce at the Fermi level, which can make an insulator a metal. A partly filled 4f shell has several states in r²SCAN, and a calculation can end in one that is up to 0.1 eV per atom above the lowest.", "In our tests on intermetallic compounds and pnictides of trivalent Ce, HSE06 closed so narrow a gap in about half, and widened it in most others. So the gap in r²SCAN can be too wide as well as too narrow, and the crystal may be a metal.", "r²SCAN can choose the wrong magnetic order, or give one to a crystal that really has none."], "caution": "Some of these results are doubtful; see the notes after them.", "values": {"refractive_index_at_589_nm": null, "onset_of_direct_absorption_at_1_per_μm_eV": null}, "structure": {"cell": {"a": 5.084, "b": 9.803, "c": 5.552, "beta": 102.43}, "sites": [["Ce", "2e", -0.0073, 0.25, 0.3522], ["As", "2e", 0.285, 0.25, 0.9084], ["P", "4f", 0.2949, 0.5273, 0.3994], ["P", "4f", 0.3788, 0.5847, 0.0482]], "relaxed_in": "r²SCAN", "starting_structure": "a calculated one, made by putting other elements into a structure from the Materials Project or the Crystallography Open Database and relaxing it with the learned potential PET-OMat"}, "ground_state": {"method": "r²SCAN", "program": "dft", "energy_above_hull_meV_per_atom": 6, "magnetic_order": "ferromagnetic", "kind_of_order_is_decided_in_this_method": false}, "notes_on_the_results": {"notes": ["The unshifted direct gap is under 0.15 eV. The dipoles grow as one over that gap, and a shift doesn't shrink them, so the absorption near the edge can be far too high. So none of the figures in these notes is given as a value.", "Optical spectrum by independent particles, in the DFT code with r²SCAN, without excitons, local fields, phonons or spin–orbit coupling. Every transition is moved up by 1.27 eV, which makes the least direct gap 1.41 eV, as in HSE06. The band gap in HSE06 is 0.60 eV, and without phonons nothing is absorbed between the two.", "The transition across r²SCAN's least direct gap, at the zone-boundary point k = (0, 0, 0.5), is weak: its Kane energy 2|p|²/m is 0.04 eV, as a mean over polarisations. The first one at that point whose mean Kane energy is 1 eV or more lies 2.01 eV higher.", "Averaged over polarisations, absorption reaches 1 per μm (10⁴ cm⁻¹) at 1.41 eV, which is 0.82 eV above the band gap of 0.60 eV, and 10 per μm at 2.49 eV. At 589 nm (2.10 eV) it is 2.4 per μm.", "Some polarisation reaches 1 per μm at 1.41 eV, and at 1.51 eV all of them do, a spread of 0.09 eV. The first polarisation lies at 37° from a and the last at 51° from c, 88° apart.", "Up to 8 eV, the mean ε₂, smoothed by 0.1 eV, has peaks of 1.0 at 1.6 eV and 14 at 6.2 eV.", "With the ions held, the mean permittivity is 9.68 in the static limit, for a long-wave index of 3.11 and a birefringence of 0.186. At 589 nm the mean refractive index is 3.48 (3.40 at 33° from a, 3.42 along b and 3.63 at 21° from c), with a birefringence of 0.226. That photon's energy lies above the direct gap, so the index there is the real part of a complex one, and can change fast with the wavelength. The mean index rises by 0.3145 from 656 to 486 nm, for an Abbe number of 7.9, which doesn't count, since the crystal absorbs at or near those wavelengths.", "Sunlight (AM1.5G) offers 62.4 mA/cm² above the band gap of 0.60 eV, of which a film 500 nm thick on a mirror, with no reflection at its front, absorbs 29.9 by direct transitions. With only the radiative loss of a perfect absorber with that gap, the film's efficiency would be 8.5%.", "The shift exceeds the gap that it corrects, so the strength of the absorption near the edge is uncertain. In a magnet one shift for all transitions is crude, and those within an ion's own shell, which colour many such crystals, are missing. r²SCAN misplaces the f levels of Ce, so the transitions from or to them are unreliable.", "The remaining notes are on the crystal's structure and ground state.", "The magnetic order is undecided, since the lowest states are too close to rank with confidence."], "on_the_method": {"known_error": "Our tests don't cover a spectrum that fails its checks."}}, "run_times": {"this_property": ["HSE06 single point, 2 runs (12 atoms, 32 k-points, spin-polarised): 1.7 to 5.5 min each on 16 vCPUs (Intel Xeon).", "PBEsol+U single point, 2 runs (12 atoms, 12 k-points, spin-polarised): 21 to 47 s each on 4 vCPUs.", "PBEsol+U search for the lowest filling of the orbitals (12 atoms, 12 k-points, spin-polarised, light settings): 21 s on 4 vCPUs (AMD EPYC).", "r²SCAN single point with independent-particle optics, 2 runs (12 atoms, 384 k-points, spin-polarised): 3.0 min (1 k-point for the optics, 40 empty bands) and 29 min (75 empty bands, k·p interpolation between the k-points) on 16 vCPUs (Intel Xeon).", "Together these used 11 vCPU-hours."]}}